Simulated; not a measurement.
{"formula": "Ba(IO3)2", "space_group": "C2/c", "property": "Seebeck coefficient against doping and temperature", "of": {"carriers": "electrons"}, "method": {"name": "Boltzmann equation at a constant relaxation time, on HSE06's bands with spin–orbit coupling, as our own script fitted them to its levels and r²SCAN's", "program": "The DFT code and BoltzTraP2 26.3.1", "known_error": "In our only tests with gaps over 1 eV in r²SCAN, on three oxides and TiCoSb, whose gaps reach 2.2 eV, it fell short of all 14 measured coefficients, typically by a third."}, "notes": ["BoltzTraP2 interpolated the bands from 216 k-points that symmetry leaves distinct, and misses further points near the edges by about 1 meV.", "Each mass is that of one parabolic band with as many electrons and the same conductivity or Seebeck coefficient.", "While one sign of carrier conducts, the coefficient depends on how the relaxation time changes with energy, and not on its length. The second set of values has scattering in proportion to the density of states, which in doped crystals missed measurements by more, nearly always falling short, and sometimes had the wrong sign.", "The highest power factor is sought among the dopings of 10¹⁷ to 10²¹ per cm³ that give the coefficient the carriers' own sign, and leave the Fermi level within 0.5 eV of the gap.", "Doping only moves the Fermi level in the static crystal's bands, which is crude at 10²¹ per cm³. Phonon drag and polarons are left out, and whether the crystal can be so doped or so heated isn't calculated.", "The remaining notes are on the crystal's structure and ground state.", "The gap in r²SCAN is typically 20 to 30% too narrow, by our tests."], "caution": "Some of these results are doubtful; see the notes after them.", "values": {"net_doping_per_cm3": [1e+18, 1e+19, 1e+20, 1e+21], "seebeck_coefficient_microvolt_per_K": {"300 K": [-601, -404, -215, -63], "600 K": [-684, -485, -289, -103], "900 K": [-721, -522, -324, -129]}, "seebeck_coefficient_with_scattering_by_density_of_states_microvolt_per_K": {"300 K": [-537, -340, -159, -61], "600 K": [-648, -450, -259, -110], "900 K": [-704, -506, -310, -130]}, "seebeck_coefficient_by_axis_microvolt_per_K": {"best conducting": {"300 K": [-612, -414, -226, -72], "600 K": [-697, -499, -302, -113], "900 K": [-732, -533, -335, -137]}, "second": {"300 K": [-582, -384, -193, -18], "600 K": [-644, -446, -248, -50], "900 K": [-674, -476, -277, -78]}, "third": {"300 K": [-562, -364, -171, -22], "600 K": [-631, -432, -236, -55], "900 K": [-671, -473, -275, -90]}}, "conductivity_over_relaxation_time_1e18_per_ohm_m_s": {"300 K": [0.028, 0.27, 2.7, 22], "600 K": [0.024, 0.24, 2.4, 21], "900 K": [0.022, 0.22, 2.2, 20]}, "conductivity_over_relaxation_time_by_axis_1e18_per_ohm_m_s": {"best conducting": {"300 K": [0.057, 0.57, 5.7, 55], "600 K": [0.055, 0.55, 5.5, 53], "900 K": [0.053, 0.53, 5.3, 51]}, "second": {"300 K": [0.02, 0.2, 1.9, 10], "600 K": [0.014, 0.14, 1.3, 8.0], "900 K": [0.01, 0.1, 0.98, 6.6]}, "third": {"300 K": [0.0059, 0.058, 0.52, 2.1], "600 K": [0.0035, 0.035, 0.32, 1.8], "900 K": [0.0025, 0.025, 0.24, 1.6]}}, "fermi_level_above_the_conduction_band_bottom_eV": {"300 K": [-0.12, -0.05, 0.01, 0.14], "600 K": [-0.29, -0.17, -0.04, 0.13], "900 K": [-0.48, -0.3, -0.12, 0.11]}, "conductivity_mass_in_electron_masses": {"300 K": [1.0, 1.0, 1.1, 1.3], "600 K": [1.2, 1.2, 1.2, 1.3], "900 K": [1.3, 1.3, 1.3, 1.4]}, "seebeck_mass_in_electron_masses": {"300 K": [2.3, 2.3, 2.3, 2.1], "600 K": [2.2, 2.2, 2.2, 1.9], "900 K": [1.9, 1.9, 1.9, 1.7]}, "highest_power_factor_over_relaxation_time_1e10_W_per_m_K2_s": {"300 K": 14, "600 K": 28, "900 K": 37}, "doping_at_that_power_factor_per_cm3": {"300 K": 3e+20, "600 K": 4e+20, "900 K": 5e+20}, "seebeck_coefficient_at_that_power_factor_microvolt_per_K": {"300 K": -145, "600 K": -169, "900 K": -181}, "gap_of_these_bands_eV": 4.98}, "structure": {"cell": {"a": 12.508, "b": 8.077, "c": 8.496, "beta": 128.44}, "sites": [["Ba", "4e", 0, 0.1386, 0.25], ["I", "8f", 0.1822, 0.4703, 0.6934], ["O", "8f", 0.0834, 0.3416, 0.0783], ["O", "8f", 0.1465, 0.055, 0.6506], ["O", "8f", 0.1842, 0.3991, 0.4926]], "relaxed_in": "r²SCAN", "starting_structure": "a calculated one from the Materials Project"}, "ground_state": {"method": "r²SCAN", "program": "dft", "energy_above_hull_meV_per_atom": 0, "magnetic_order": "none"}, "notes_on_the_results": {"notes": ["The bands are r²SCAN's, corrected by a fit to HSE06's own levels at 49 k-points. Near the edges the fit misses a point that is left out of it by about 9 meV, on average.", "The bands have a gap of 4.98 eV, against a gap of 4.09 eV in r²SCAN with spin–orbit coupling.", "Within 0.3 eV of their bottom, the conduction bands have minima at the zone-boundary point k = (0.5, 0.5, 0) (2 valleys). Here k is in the reciprocal axes of the conventional cell. Near the valence band's top the fit misses one of HSE06's own levels by 45 meV. Valleys with a barrier of under 15 meV between them count as one.", "The values without an axis are for grains of all orientations side by side. In so low a symmetry the axes are the conductivity's principal ones, which are found anew at each doping and temperature. It can conduct under 5% as well along the third as it does at best, so the coefficient there is of little use."]}, "run_times": {"this_property": ["r²SCAN+SOC single point with band energies, 6 runs (18 atoms, 3×3×3 k-mesh): from 10 s (bands at 9 k-points) to 95 s (bands at 54 k-points) on 16 vCPUs, summing to 5.0 min.", "Gaussian-process model of a hybrid's correction to the bands, 4 runs: 2 to 3 s each on 4 vCPUs (AMD EPYC), summing to 10 s.", "HSE06+SOC single point with band energies, 4 runs (18 atoms, 16 k-points, light settings): from 45 s (bands at 9 k-points) to 2.1 min (bands at 12 k-points) on 32 vCPUs, summing to 5.2 min.", "BoltzTraP2, band interpolation and Boltzmann transport (18 atoms, 18 bands, 216 irreducible k-points): 6 s on 4 vCPUs (Intel Xeon).", "BoltzTraP2, band interpolation and search for valleys (18 atoms, 18 bands, 216 irreducible k-points): 3 s on 4 vCPUs (AMD EPYC).", "Together these used 4.1 vCPU-hours."]}}